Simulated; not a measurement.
{"formula": "Au2RhIn", "space_group": "P4/mmm", "property": "optical response and colour of a metal", "method": {"name": "r²SCAN", "program": "dft", "known_error": "In our tests on 21 metals, its reflectance near 633 nm missed the measured one by 4 percentage points in the median, but by 19 to 28 in copper, TiN and AuAl₂, and in an earlier test by 38 in VN."}, "notes": ["The spectrum is that of independent particles, without local fields or spin–orbit coupling. The free electrons' damping isn't calculated, but taken as 0.1 eV. The transitions between bands are smeared by 0.1 eV, and their lifetimes, which would smooth peaks and dips, are left out.", "A reflectance is a flat surface's at normal incidence, and the colour is that of its mirror reflection in daylight. They and ε are means over polarisations. The film is free-standing and has that mean ε, and the sunlight is AM1.5G. The sphere is far smaller than the wavelength, and a value for a range is a mean over photon energy. The dip is the lowest clear local minimum from 390 to 750 nm, and its place is only rough.", "r²SCAN puts the filled d bands of Au too high, so any transitions from them begin too low, in a true metal by some tenths of an eV.", "The lowest plasmon is taken as the first energy at which ε₁ rises through zero with an ε₂ under 2, or under 5 if that zero is sharp."], "caution": "The crystal's structure or ground state is in some doubt; see the notes after the results.", "structure": {"cell": {"a": 3.985, "c": 4.285}, "sites": [["Au", "2e", 0, 0.5, 0.5], ["Rh", "1a", 0, 0, 0], ["In", "1c", 0.5, 0.5, 0]], "relaxed_in": "r²SCAN", "starting_structure": "a calculated one from the Alexandria database"}, "values": {"unscreened_plasma_energy_of_free_electrons_eV": 4.88, "least_unscreened_plasma_energy_over_polarisations_eV": 2.72, "polarisation_of_plasmon_and_onset": "across c", "lowest_plasmon_eV": null, "interband_onset_eV": null, "reflectance_percent": {"450 nm": 44, "550 nm": 47, "633 nm": 51, "650 nm": 51}, "permittivity_at_633_nm": {"ε1": -0.09, "ε2": 17}, "dip_in_reflectance": {"wavelength_nm": 430, "reflectance_percent": 44}, "interband_ε2": {"0.5 eV": 24, "0.75 eV": 21, "1 eV": 29, "1.25 eV": 27, "1.5 eV": 22, "2 eV": 16, "3 eV": 16, "5 eV": 8.0}, "plasmonic_quality_−ε1/ε2_at_633_nm": 0.01, "colour_CIELAB": {"L*": 74, "a*": 3, "b*": 3, "C*": 4}, "sunlight_absorbed_by_an_opaque_piece_percent": 44, "daylight_through_a_10_nm_film_percent": 31, "width_of_hyperbolic_range_eV": 0.08, "absorption_of_a_small_sphere_in_water_um2_per_um3": {"400 to 700 nm": 14, "700 to 1350 nm": 5.7}, "mean_interband_ε2_from_800_to_2500_nm": 25}, "ground_state": {"method": "r²SCAN", "program": "dft", "energy_above_hull_meV_per_atom": 17, "magnetic_order": "none"}, "notes_on_the_results": {"notes": ["The free electrons' plasma energy is 4.88 eV (5.7 across c and 2.7 along c). The plasmon is given for light polarised across c, where the crystal conducts best. That polarisation's ε₁ first rises through zero at 2.48 eV, but with an ε₂ of 14 that is too damped to count as a plasmon. That polarisation has no plasmon up to 24 eV.", "Up to 8 eV, the mean ε₂ of the transitions between bands has local peaks of 30 at 1.1 eV and 23 at 3.2 eV. For light polarised across c, the ε₂ of the transitions between bands is already over 1 at 0.3 eV, the lowest energy that is looked at, so no onset is given.", "At 633 nm, by axis, ε is −2.3 + 19i across c and 4.3 + 14i along c. Depending on the polarisation, it reflects 55% across c and 43% along c, a contrast of 12 points.", "Between 0.5 and 5 eV, a small sphere of it in water absorbs with its most prominent peak at 2.80 eV, where its cross-section for each volume is 17 μm² per μm³ and ε is 1.1 + 13i for the polarisation that absorbs most. By 5 eV that cross-section has risen further, to 63. The sphere's plasmon needs ε₁ near −3.5 and a small ε₂.", "From 0.73 eV to 0.81 eV the crystal is hyperbolic: ε₁ is negative for one polarisation and positive for another, and in both larger in size than ε₂. The loss matters least at 0.78 eV, where ε is −32 + 28i across c and 23 + 23i along c. Its lower end is set by the positive ε₁, and just beyond it ε is 21 + 21i along c. Its upper end is set by the negative ε₁, and just beyond it ε is −27 + 28i across c.", "The remaining notes are on the crystal's structure and ground state.", "The crystal's relaxation moved far from the starting structure.", "The crystal's relaxation began in space group P2/m with 4 atoms in the primitive cell, and ended within 0.03 Å of the higher symmetry of space group P4/mmm."]}, "run_times": {"this_property": ["r²SCAN single point with independent-particle optics (4 atoms, 896 k-points, 448-point k-mesh for the optics, 62 bands, k·p interpolation between the k-points): 69 s on 4 vCPUs (Intel Xeon)."]}}